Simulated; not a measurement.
{"formula": "KH3Se2O6", "space_group": "Pbcn", "property": "relaxed structure and ground state", "method": {"name": "MS2", "program": "VASP 6.6.1", "in_general": "The crystal is relaxed with density functional theory in VASP, a plane-wave PAW code, using MS2, a meta-GGA functional, with spin. DFT starts from a learned potential's guess (PET-MAD or PET-OMat) where that lies near the starting structure, and from the starting structure too where the guess goes far. A few collinear magnetic orders are tried wherever a moment survives, and the relaxation keeps the starting symmetry unless such an order lowers it. All this is at 0 K, for perfectly ordered crystals, without zero-point energy, spin–orbit coupling, a Hubbard U or long-range dispersion forces. VASP gives the energies, forces and stresses, and our own optimiser moves the atoms and the cell, with the stress corrected for the finite cutoff. In our tests, runs on one structure settled in states up to 0.17 eV per atom apart, and volumes were up to 8% too small.", "caveats": ["In the real crystal, the H of each of the shortest hydrogen bonds lies in one of two places at random. Here it lies midway between them."]}, "values": {"volume_Å3_per_atom": 13.8, "density_g_per_cm3": 2.97, "formation_energy_eV_per_atom": -1.041, "band_gap_eV": 5.11, "least_direct_gap_eV": 5.11, "magnetic_order": "none"}, "structure": {"cell": {"a": 16.294, "b": 6.35, "c": 6.4}, "sites": [["K", "4c", 0, 0.1885, 0.25], ["H", "4c", 0, 0.62, 0.25], ["H", "8d", 0.1707, 0.0708, 0.5399], ["Se", "8d", 0.1466, 0.3106, 0.799], ["O", "8d", 0.0634, 0.392, 0.6504], ["O", "8d", 0.1065, 0.1079, 0.9301], ["O", "8d", 0.2047, 0.1865, 0.6]], "relaxed_in": "MS2", "starting_structure": "a calculated one from the Materials Project", "before_relaxation": {"space_group": "Pbcn", "cell": {"a": 16.252, "b": 6.403, "c": 6.478}, "sites": [["K", "4c", 0, 0.1886, 0.25], ["H", "4c", 0, 0.6233, 0.25], ["H", "8d", 0.172, 0.0585, 0.531], ["Se", "8d", 0.1502, 0.308, 0.7908], ["O", "8d", 0.0634, 0.3866, 0.6491], ["O", "8d", 0.1112, 0.1091, 0.9328], ["O", "8d", 0.2069, 0.1785, 0.5914]]}}, "notes_on_the_results": {"notes": ["Relaxed KH₃Se₂O₆: space group Pbcn, 48 atoms in the primitive cell, 13.80 Å³ per atom, 2.97 g/cm³", "Neighbours: K has 8 O at 2.73 to 3.05 Å. H1 has 2 O at 1.22 Å (173° apart). H2 has 1 O at 1.00 Å, and faces 1 O at 1.70 Å (O–H···O 175°). Se has 3 O (1 at 1.67, 1 at 1.73 and 1 at 1.77 Å) [SeO₃ trigonal pyramid]. O1 has 1 H at 1.22 Å, 1 Se at 1.73 Å and 2 K at 2.93 and 3.05 Å. O2 has 1 Se at 1.67 Å and 2 K at 2.73 and 2.81 Å. O3 has 1 H at 1.00 Å and 1 Se at 1.77 Å. The shortest K–K distance is 4.00 Å.", "The strongest bonds, judged by their lengths, form layers, and the shortest contact between those is Se–O at 3.10 Å.", "Formation energy: −1.041 eV per atom, from bcc K (space group Im-3m), H₂ molecules, trigonal Se (space group P3_121) and O₂ molecules.", "Magnetism: no moments survive from a start with parallel spins.", "Band gap (MS2): 5.11 eV, direct, at Γ."]}, "run_times": {"this_calculation": ["The learned potential PET-MAD, first guess at the structure, which DFT may not use (48 atoms): 16 s on 4 vCPUs (AMD EPYC).", "VASP, MS2 single point (48 atoms, 8 k-points, spin-polarised, light settings): 16 min on 4 vCPUs (Intel Xeon).", "The learned potential PET-OMat, finite-difference Hessian to precondition DFT's relaxation, 2 runs (48 atoms): 11 to 13 s each on 4 vCPUs.", "VASP, MS2 relaxation, 2 runs (48 atoms): 22 min (8 k-points, 7 steps) and 22 min (32 k-points, 3 steps) on 16 vCPUs (AMD EPYC).", "VASP, MS2 single point with band energies (48 atoms, 18 k-points, bands at 58 k-points): 23 min on 16 vCPUs (Intel Xeon).", "Together these used 19 vCPU-hours."]}}